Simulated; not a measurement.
{"material": "amorphous Sr₀.₈Y₀.₂O₁.₁ on GaN", "family": "amorphous insulators on GaN and silicon carbide", "design": {"channel": "GaN", "host": "Sr", "guest": "Y", "share": 0.2, "nitrogen": 0}, "what": "one periodic stack of amorphous Sr₀.₈Y₀.₂O₁.₁ and GaN(0001), with two interfaces", "formula": "Ga120Sr40Y10H18N120O64", "method": "Quenched from the melt with the learned potential PET-MAD, and partly relaxed in r²SCAN with the channel's inner planes held. The barriers use this stack's line-up, HSE06 edges for the channel, and dielectric-dependent PBE0 edges for the vibrating glass. The channel is two mirrored halves, whose backs are capped with hydrogen and face each other across a gap.", "check_against_measurements": {"summary": "Barriers for holes were compared with 18 photoemission values from three groups, mostly of simple oxides on GaN. A change of insulator within one group's values was 0.63 eV off, against 1.03 eV for predicting no change, but among the metal oxides alone it was hardly better than predicting no change. Barriers for electrons failed the same check (1.6 eV off, no better than no change), and oxynitrides, the interface's own dipole and the other properties are unchecked.", "properties": {"barrier for holes": {"bar": "missed, with an error in a change of 0.63 eV, where 0.5 was allowed and predicting no change gives 1.03", "least_change_taken_as_resolved": "0.65 eV"}}, "failed": {"barrier for electrons": "an error in a change of 1.63 eV, against a bar of 0.50 and 1.60 for predicting no change"}}, "known_limit": "Against 12 measured cases on GaN and SiC, ten of this method's conduction edges were within about 0.8 eV, as often high as low. MgO's was about 3 eV too low, and that of an oxide of Al and Ti 1.5 eV too high. So a change in the barrier for electrons between insulators was no better than predicting none.", "caveats": ["By our own rule, a cell is partly crystallised if its cations' strongest Bragg peak is over half a perfect crystal's. Glassy ones have 0.15 to 0.4 of it, and some lie between.", "The hybrid's gaps of these glasses can miss those of real films by about 2 eV either way. Silica's is 9.9 eV against a measured 8.9 (Afanas'ev and Stesmans, 2000), and MgO's barriers on GaN are 2.3 eV for holes and 0.1 for electrons, against a measured 1.2 and 2.8 (Supardan and colleagues, 2019)."], "quench_ps": 13.8, "partly_crystallised": false, "strongest_bragg_peak_of_the_cations": 0.198, "barriers_ev": {"electrons": 0.569, "holes": 0.727}, "r2scan_gap_at_one_k_point_ev": 2.13, "largest_force_left_ev_angstrom": 0.454, "structure_from_learned_potential": {"lattice_angstrom": [[9.567, 5.524, 0.0], [-9.567, 5.524, 0.0], [0.0, 0.0, 52.469]], "sites_fractional": [["Ga", 0.0076, 0.5001, 0.5355], ["Ga", 0.162, 0.8229, 0.538], ["Ga", 0.0064, 0.0016, 0.5389], ["Ga", 0.1424, 0.3131, 0.5338], ["Ga", 0.3371, 0.6692, 0.5371], ["Ga", 0.3382, 0.1639, 0.5372], ["Ga", 0.4878, 0.4888, 0.5364], ["Ga", 0.6729, 0.8259, 0.535], ["Ga", 0.5061, 0.0009, 0.5279], ["Ga", 0.675, 0.3441, 0.5365], ["Ga", 0.8328, 0.6658, 0.5239], ["Ga", 0.8315, 0.1621, 0.5366], ["N", 0.1723, 0.6676, 0.5228], ["N", 0.3314, 0.9923, 0.524], ["N", 0.1713, 0.1596, 0.523], ["N", 0.3211, 0.4926, 0.5242], ["N", 0.5076, 0.8322, 0.5226], ["N", 0.5019, 0.3309, 0.5234], ["N", 0.6578, 0.6545, 0.5212], ["N", 0.8373, 0.9967, 0.5237], ["N", 0.6682, 0.1736, 0.5221], ["N", 0.8419, 0.5022, 0.5214], ["N", 0.0032, 0.8343, 0.5227], ["N", 0.9879, 0.3294, 0.5211], ["Ga", 0.1675, 0.667, 0.486], ["Ga", 0.331, 0.9994, 0.4855], ["Ga", 0.1674, 0.1655, 0.4859], ["Ga", 0.3309, 0.4988, 0.4864], ["Ga", 0.5003, 0.8309, 0.4848], ["Ga", 0.5002, 0.3329, 0.4862], ["Ga", 0.6621, 0.6649, 0.484], ["Ga", 0.835, 0.0005, 0.4864], ["Ga", 0.6695, 0.1699, 0.4849], ["Ga", 0.8346, 0.4965, 0.4842], ["Ga", 0.0047, 0.8381, 0.4849], ["Ga", 0.9985, 0.3329, 0.4849], ["N", 0.0, 0.5, 0.473], ["N", 0.1667, 0.8333, 0.473], ["N", 0.0, 0.0, 0.473], ["N", 0.1667, 0.3333, 0.473], ["N", 0.3333, 0.6667, 0.473], ["N", 0.3333, 0.1667, 0.473], ["N", 0.5, 0.5, 0.473], ["N", 0.6667, 0.8333, 0.473], ["N", 0.5, 0.0, 0.473], ["N", 0.6667, 0.3333, 0.473], ["N", 0.8333, 0.6667, 0.473], ["N", 0.8333, 0.1667, 0.473], ["Ga", 0.0, 0.5, 0.4357], ["Ga", 0.1667, 0.8333, 0.4357], ["Ga", 0.0, 0.0, 0.4357], ["Ga", 0.1667, 0.3333, 0.4357], ["Ga", 0.3333, 0.6667, 0.4357], ["Ga", 0.3333, 0.1667, 0.4357], ["Ga", 0.5, 0.5, 0.4357], ["Ga", 0.6667, 0.8333, 0.4357], ["Ga", 0.5, 0.0, 0.4357], ["Ga", 0.6667, 0.3333, 0.4357], ["Ga", 0.8333, 0.6667, 0.4357], ["Ga", 0.8333, 0.1667, 0.4357], ["N", 0.1667, 0.6667, 0.4235], ["N", 0.3333, 1.0, 0.4235], ["N", 0.1667, 0.1667, 0.4235], ["N", 0.3333, 0.5, 0.4235], ["N", 0.5, 0.8333, 0.4235], ["N", 0.5, 0.3333, 0.4235], ["N", 0.6667, 0.6667, 0.4235], ["N", 0.8333, 1.0, 0.4235], ["N", 0.6667, 0.1667, 0.4235], ["N", 0.8333, 0.5, 0.4235], ["N", 0.0, 0.8333, 0.4235], ["N", 1.0, 0.3333, 0.4235], ["Ga", 0.1667, 0.6667, 0.3862], ["Ga", 0.3333, 1.0, 0.3862], ["Ga", 0.1667, 0.1667, 0.3862], ["Ga", 0.3333, 0.5, 0.3862], ["Ga", 0.5, 0.8333, 0.3862], ["Ga", 0.5, 0.3333, 0.3862], ["Ga", 0.6667, 0.6667, 0.3862], ["Ga", 0.8333, 1.0, 0.3862], ["Ga", 0.6667, 0.1667, 0.3862], ["Ga", 0.8333, 0.5, 0.3862], ["Ga", 0.0, 0.8333, 0.3862], ["Ga", 1.0, 0.3333, 0.3862], ["N", 0.0, 0.5, 0.374], ["N", 0.1667, 0.8333, 0.374], ["N", 0.0, 0.0, 0.374], ["N", 0.1667, 0.3333, 0.374], ["N", 0.3333, 0.6667, 0.374], ["N", 0.3333, 0.1667, 0.374], ["N", 0.5, 0.5, 0.374], ["N", 0.6667, 0.8333, 0.374], ["N", 0.5, 0.0, 0.374], ["N", 0.6667, 0.3333, 0.374], ["N", 0.8333, 0.6667, 0.374], ["N", 0.8333, 0.1667, 0.374], ["Ga", 0.0, 0.5, 0.3367], ["Ga", 0.1667, 0.8333, 0.3367], ["Ga", 0.0, 0.0, 0.3367], ["Ga", 0.1667, 0.3333, 0.3367], ["Ga", 0.3333, 0.6667, 0.3367], ["Ga", 0.3333, 0.1667, 0.3367], ["Ga", 0.5, 0.5, 0.3367], ["Ga", 0.6667, 0.8333, 0.3367], ["Ga", 0.5, 0.0, 0.3367], ["Ga", 0.6667, 0.3333, 0.3367], ["Ga", 0.8333, 0.6667, 0.3367], ["Ga", 0.8333, 0.1667, 0.3367], ["N", 0.1667, 0.6667, 0.3245], ["N", 0.3333, 1.0, 0.3245], ["N", 0.1667, 0.1667, 0.3245], ["N", 0.3333, 0.5, 0.3245], ["N", 0.5, 0.8333, 0.3245], ["N", 0.5, 0.3333, 0.3245], ["N", 0.6667, 0.6667, 0.3245], ["N", 0.8333, 1.0, 0.3245], ["N", 0.6667, 0.1667, 0.3245], ["N", 0.8333, 0.5, 0.3245], ["N", 0.0, 0.8333, 0.3245], ["N", 1.0, 0.3333, 0.3245], ["H", 0.3333, 1.0, 0.3051], ["H", 0.1667, 0.1667, 0.3051], ["H", 0.3333, 0.5, 0.3051], ["H", 0.5, 0.8333, 0.3051], ["H", 0.6667, 0.6667, 0.3051], ["H", 0.6667, 0.1667, 0.3051], ["H", 0.8333, 0.5, 0.3051], ["H", 0.0, 0.8333, 0.3051], ["H", 1.0, 0.3333, 0.3051], ["Ga", 0.9894, 0.4909, 0.9985], ["Ga", 0.1763, 0.8537, 0.9976], ["Ga", 0.0022, 0.0187, 0.0061], ["Ga", 0.1503, 0.3157, 0.0034], ["Ga", 0.3217, 0.6592, 0.9985], ["Ga", 0.3362, 0.1815, 0.999], ["Ga", 0.5025, 0.5076, 0.998], ["Ga", 0.68, 0.8353, 0.9997], ["Ga", 0.5108, 0.001, 0.9975], ["Ga", 0.6636, 0.3333, 0.9999], ["Ga", 0.844, 0.6718, 0.9986], ["Ga", 0.8541, 0.1695, 0.0026], ["N", 0.16, 0.6715, 0.0097], ["N", 0.348, 0.0138, 0.0105], ["N", 0.1749, 0.1689, 0.016], ["N", 0.3248, 0.4925, 0.0104], ["N", 0.4998, 0.8263, 0.0098], ["N", 0.5018, 0.3424, 0.0123], ["N", 0.6728, 0.6672, 0.0116], ["N", 0.8287, 0.9976, 0.0156], ["N", 0.6781, 0.1677, 0.0106], ["N", 0.8314, 0.5005, 0.012], ["N", 0.0057, 0.8466, 0.0115], ["N", 0.0027, 0.3416, 0.0151], ["Ga", 0.1652, 0.6671, 0.0481], ["Ga", 0.3356, 0.0023, 0.0483], ["Ga", 0.1692, 0.1675, 0.0519], ["Ga", 0.3332, 0.4995, 0.0488], ["Ga", 0.5, 0.8325, 0.0483], ["Ga", 0.5001, 0.3348, 0.0491], ["Ga", 0.6677, 0.6662, 0.0489], ["Ga", 0.8313, 0.999, 0.0517], ["Ga", 0.6676, 0.1666, 0.0488], ["Ga", 0.8331, 0.4999, 0.049], ["Ga", 0.0008, 0.8334, 0.0493], ["Ga", 0.0002, 0.3352, 0.0512], ["N", 0.0, 0.5, 0.0617], ["N", 0.1667, 0.8333, 0.0617], ["N", 0.0, 0.0, 0.0617], ["N", 0.1667, 0.3333, 0.0617], ["N", 0.3333, 0.6667, 0.0617], ["N", 0.3333, 0.1667, 0.0617], ["N", 0.5, 0.5, 0.0617], ["N", 0.6667, 0.8333, 0.0617], ["N", 0.5, 0.0, 0.0617], ["N", 0.6667, 0.3333, 0.0617], ["N", 0.8333, 0.6667, 0.0617], ["N", 0.8333, 0.1667, 0.0617], ["Ga", 0.0, 0.5, 0.099], ["Ga", 0.1667, 0.8333, 0.099], ["Ga", 0.0, 0.0, 0.099], ["Ga", 0.1667, 0.3333, 0.099], ["Ga", 0.3333, 0.6667, 0.099], ["Ga", 0.3333, 0.1667, 0.099], ["Ga", 0.5, 0.5, 0.099], ["Ga", 0.6667, 0.8333, 0.099], ["Ga", 0.5, 0.0, 0.099], ["Ga", 0.6667, 0.3333, 0.099], ["Ga", 0.8333, 0.6667, 0.099], ["Ga", 0.8333, 0.1667, 0.099], ["N", 0.1667, 0.6667, 0.1112], ["N", 0.3333, 1.0, 0.1112], ["N", 0.1667, 0.1667, 0.1112], ["N", 0.3333, 0.5, 0.1112], ["N", 0.5, 0.8333, 0.1112], ["N", 0.5, 0.3333, 0.1112], ["N", 0.6667, 0.6667, 0.1112], ["N", 0.8333, 1.0, 0.1112], ["N", 0.6667, 0.1667, 0.1112], ["N", 0.8333, 0.5, 0.1112], ["N", 0.0, 0.8333, 0.1112], ["N", 1.0, 0.3333, 0.1112], ["Ga", 0.1667, 0.6667, 0.1485], ["Ga", 0.3333, 1.0, 0.1485], ["Ga", 0.1667, 0.1667, 0.1485], ["Ga", 0.3333, 0.5, 0.1485], ["Ga", 0.5, 0.8333, 0.1485], ["Ga", 0.5, 0.3333, 0.1485], ["Ga", 0.6667, 0.6667, 0.1485], ["Ga", 0.8333, 1.0, 0.1485], ["Ga", 0.6667, 0.1667, 0.1485], ["Ga", 0.8333, 0.5, 0.1485], ["Ga", 0.0, 0.8333, 0.1485], ["Ga", 1.0, 0.3333, 0.1485], ["N", 0.0, 0.5, 0.1607], ["N", 0.1667, 0.8333, 0.1607], ["N", 0.0, 0.0, 0.1607], ["N", 0.1667, 0.3333, 0.1607], ["N", 0.3333, 0.6667, 0.1607], ["N", 0.3333, 0.1667, 0.1607], ["N", 0.5, 0.5, 0.1607], ["N", 0.6667, 0.8333, 0.1607], ["N", 0.5, 0.0, 0.1607], ["N", 0.6667, 0.3333, 0.1607], ["N", 0.8333, 0.6667, 0.1607], ["N", 0.8333, 0.1667, 0.1607], ["Ga", 0.0, 0.5, 0.198], ["Ga", 0.1667, 0.8333, 0.198], ["Ga", 0.0, 0.0, 0.198], ["Ga", 0.1667, 0.3333, 0.198], ["Ga", 0.3333, 0.6667, 0.198], ["Ga", 0.3333, 0.1667, 0.198], ["Ga", 0.5, 0.5, 0.198], ["Ga", 0.6667, 0.8333, 0.198], ["Ga", 0.5, 0.0, 0.198], ["Ga", 0.6667, 0.3333, 0.198], ["Ga", 0.8333, 0.6667, 0.198], ["Ga", 0.8333, 0.1667, 0.198], ["N", 0.1667, 0.6667, 0.2102], ["N", 0.3333, 1.0, 0.2102], ["N", 0.1667, 0.1667, 0.2102], ["N", 0.3333, 0.5, 0.2102], ["N", 0.5, 0.8333, 0.2102], ["N", 0.5, 0.3333, 0.2102], ["N", 0.6667, 0.6667, 0.2102], ["N", 0.8333, 1.0, 0.2102], ["N", 0.6667, 0.1667, 0.2102], ["N", 0.8333, 0.5, 0.2102], ["N", 0.0, 0.8333, 0.2102], ["N", 1.0, 0.3333, 0.2102], ["H", 0.3333, 1.0, 0.2296], ["H", 0.1667, 0.1667, 0.2296], ["H", 0.3333, 0.5, 0.2296], ["H", 0.5, 0.8333, 0.2296], ["H", 0.6667, 0.6667, 0.2296], ["H", 0.6667, 0.1667, 0.2296], ["H", 0.8333, 0.5, 0.2296], ["H", 0.0, 0.8333, 0.2296], ["H", 1.0, 0.3333, 0.2296], ["O", 0.9585, 0.4301, 0.9649], ["Sr", 0.4608, 0.4637, 0.6526], ["Sr", 0.6326, 0.3213, 0.8116], ["O", 0.8151, 0.084, 0.8744], ["Sr", 0.167, 0.1961, 0.7049], ["O", 0.6389, 0.1992, 0.6238], ["Sr", 0.7581, 0.2253, 0.946], ["O", 0.0266, 0.5021, 0.631], ["O", 0.737, 0.1041, 0.5679], ["O", 0.5908, 0.2784, 0.7614], ["O", 0.7376, 0.6171, 0.8989], ["O", 0.5043, 0.8395, 0.7939], ["O", 0.6239, 0.3052, 0.9661], ["Sr", 0.5162, 0.9844, 0.5955], ["Sr", 0.6327, 0.1437, 0.8722], ["O", 0.2346, 0.8295, 0.8062], ["O", 0.7223, 0.4052, 0.5695], ["O", 0.6947, 0.6647, 0.7575], ["Sr", 0.2782, 0.4056, 0.9473], ["O", 0.8016, 0.3886, 0.7119], ["O", 0.735, 0.0366, 0.7368], ["Sr", 0.5373, 0.3336, 0.5992], ["O", 0.6651, 0.1333, 0.6818], ["Sr", 0.1025, 0.6635, 0.9475], ["O", 0.3377, 0.5617, 0.7679], ["O", 0.8341, 0.8983, 0.7986], ["O", 0.3091, 0.7467, 0.6957], ["O", 0.3073, 0.3751, 0.8824], ["Y", 0.5258, 0.668, 0.5963], ["Sr", 0.319, 0.1065, 0.7532], ["O", 0.0861, 0.9821, 0.7332], ["O", 0.3331, 0.6689, 0.8456], ["Sr", 0.4777, 0.4353, 0.766], ["O", 0.1393, 0.6703, 0.9028], ["O", 0.0665, 0.3389, 0.8209], ["O", 0.2749, 0.4586, 0.6776], ["O", 0.6465, 0.8885, 0.6134], ["Sr", 0.0703, 0.1699, 0.8811], ["O", 0.3926, 0.3262, 0.7268], ["Sr", 0.6858, 0.5207, 0.943], ["O", 0.6172, 0.0974, 0.8233], ["O", 0.4607, 0.4778, 0.5708], ["Sr", 0.1045, 0.3225, 0.6463], ["O", 0.3866, 0.0771, 0.7034], ["Y", 0.3363, 0.7254, 0.8853], ["O", 0.3022, 0.2209, 0.966], ["Y", 0.8419, 0.0065, 0.5872], ["O", 0.7301, 0.8655, 0.9653], ["O", 0.6997, 0.7879, 0.568], ["Sr", 0.8614, 0.9127, 0.7486], ["Y", 0.1883, 0.6504, 0.5964], ["Sr", 0.0655, 0.5685, 0.8229], ["Sr", 0.5391, 0.4027, 0.885], ["Sr", 0.4128, 0.1095, 0.9444], ["O", 0.3176, 0.5456, 0.6171], ["Sr", 0.2497, 0.5322, 0.7198], ["O", 0.5054, 0.5503, 0.9631], ["Y", 0.5587, 0.2894, 0.7116], ["O", 0.8867, 0.6831, 0.9645], ["Y", 0.6168, 0.7269, 0.7903], ["O", 0.5344, 0.9928, 0.9621], ["O", 0.9959, 0.6787, 0.8534], ["O", 0.2987, 0.8553, 0.6219], ["Sr", 0.9906, 0.9341, 0.9517], ["Y", 0.4202, 0.8849, 0.8285], ["O", 0.5545, 0.5445, 0.8142], ["O", 0.051, 0.0141, 0.8486], ["Sr", 0.1268, 0.883, 0.8771], ["Sr", 0.8301, 0.6627, 0.5835], ["O", 0.6283, 0.2709, 0.9121], ["Sr", 0.1898, 0.9862, 0.6006], ["Sr", 0.8631, 0.3208, 0.596], ["Sr", 0.7969, 0.6396, 0.8312], ["O", 0.5714, 0.3556, 0.6726], ["O", 0.3908, 0.9264, 0.7501], ["Sr", 0.3147, 0.4428, 0.8359], ["O", 0.3871, 0.9299, 0.8701], ["O", 0.2602, 0.2093, 0.7891], ["Sr", 0.7891, 0.3824, 0.6615], ["O", 0.1929, 0.8977, 0.9633], ["O", 0.0591, 0.2965, 0.7324], ["Sr", 0.1068, 0.978, 0.8082], ["O", 0.5211, 0.7791, 0.9098], ["O", 0.0025, 0.1666, 0.979], ["O", 0.9551, 0.1727, 0.6797], ["O", 0.3142, 0.2331, 0.6289], ["Sr", 0.8501, 0.5261, 0.7546], ["O", 0.04, 0.4989, 0.5696], ["O", 0.1377, 0.7925, 0.5725], ["Sr", 0.884, 0.5208, 0.886], ["Sr", 0.4438, 0.1145, 0.6561], ["Sr", 0.262, 0.6614, 0.6546], ["Sr", 0.1758, 0.8329, 0.7169], ["Sr", 0.2347, 0.3168, 0.5911], ["O", 0.037, 0.2139, 0.5625], ["Sr", 0.8671, 0.0971, 0.8291], ["O", 0.9911, 0.9437, 0.5732], ["O", 0.3459, 0.1573, 0.572], ["Y", 0.5218, 0.7878, 0.9501], ["Sr", 0.133, 0.3256, 0.7764], ["Y", 0.292, 0.7403, 0.772], ["Y", 0.859, 0.2197, 0.7119], ["Sr", 0.6149, 0.0683, 0.7722], ["O", 0.1067, 0.6447, 0.7481], ["O", 0.3768, 0.7212, 0.5711], ["O", 0.0124, 0.9737, 0.9085], ["O", 0.3052, 0.6418, 0.9629], ["Sr", 0.7663, 0.8531, 0.8939], ["O", 0.9371, 0.1567, 0.6174], ["O", 0.8543, 0.5181, 0.8006], ["Sr", 0.7575, 0.0442, 0.6498], ["O", 0.6462, 0.5799, 0.6152], ["O", 0.6909, 0.3894, 0.8551], ["Sr", 0.514, 0.9445, 0.7101]]}, "structure_after_r2scan": {"lattice_angstrom": [[9.567, 5.524, 0.0], [-9.567, 5.524, 0.0], [0.0, 0.0, 52.469]], "sites_fractional": [["Ga", 0.0107, 0.5, 0.5358], ["Ga", 0.1573, 0.8251, 0.537], ["Ga", 0.0037, 0.0105, 0.5402], ["Ga", 0.1457, 0.3131, 0.5335], ["Ga", 0.3348, 0.673, 0.537], ["Ga", 0.3414, 0.1628, 0.5368], ["Ga", 0.4841, 0.4921, 0.5371], ["Ga", 0.671, 0.829, 0.5348], ["Ga", 0.5029, 0.0008, 0.5277], ["Ga", 0.6727, 0.3493, 0.5365], ["Ga", 0.8335, 0.6654, 0.5253], ["Ga", 0.8257, 0.1654, 0.5355], ["N", 0.1698, 0.6692, 0.5227], ["N", 0.3289, 0.9909, 0.523], ["N", 0.1742, 0.1595, 0.5227], ["N", 0.3194, 0.4957, 0.524], ["N", 0.506, 0.8331, 0.5222], ["N", 0.5003, 0.3354, 0.5236], ["N", 0.6586, 0.6563, 0.5221], ["N", 0.8345, 0.0005, 0.5237], ["N", 0.6635, 0.176, 0.5219], ["N", 0.8438, 0.5024, 0.5216], ["N", 0.9992, 0.8381, 0.5228], ["N", 0.9892, 0.3288, 0.5213], ["Ga", 0.1672, 0.6671, 0.4859], ["Ga", 0.3305, 0.9991, 0.4853], ["Ga", 0.1677, 0.1649, 0.486], ["Ga", 0.3307, 0.4993, 0.4864], ["Ga", 0.5002, 0.8311, 0.4848], ["Ga", 0.4997, 0.3336, 0.4863], ["Ga", 0.6625, 0.6648, 0.4846], ["Ga", 0.8352, 0.0009, 0.4864], ["Ga", 0.6687, 0.1702, 0.4848], ["Ga", 0.835, 0.4972, 0.4845], ["Ga", 0.0036, 0.8382, 0.4853], ["Ga", 0.9987, 0.3331, 0.485], ["N", 0.0, 0.5, 0.473], ["N", 0.1667, 0.8333, 0.473], ["N", 0.0, 0.0, 0.473], ["N", 0.1667, 0.3333, 0.473], ["N", 0.3333, 0.6667, 0.473], ["N", 0.3333, 0.1667, 0.473], ["N", 0.5, 0.5, 0.473], ["N", 0.6667, 0.8333, 0.473], ["N", 0.5, 0.0, 0.473], ["N", 0.6667, 0.3333, 0.473], ["N", 0.8333, 0.6667, 0.473], ["N", 0.8333, 0.1667, 0.473], ["Ga", 0.0, 0.5, 0.4357], ["Ga", 0.1667, 0.8333, 0.4357], ["Ga", 0.0, 0.0, 0.4357], ["Ga", 0.1667, 0.3333, 0.4357], ["Ga", 0.3333, 0.6667, 0.4357], ["Ga", 0.3333, 0.1667, 0.4357], ["Ga", 0.5, 0.5, 0.4357], ["Ga", 0.6667, 0.8333, 0.4357], ["Ga", 0.5, 0.0, 0.4357], ["Ga", 0.6667, 0.3333, 0.4357], ["Ga", 0.8333, 0.6667, 0.4357], ["Ga", 0.8333, 0.1667, 0.4357], ["N", 0.1667, 0.6667, 0.4235], ["N", 0.3333, 1.0, 0.4235], ["N", 0.1667, 0.1667, 0.4235], ["N", 0.3333, 0.5, 0.4235], ["N", 0.5, 0.8333, 0.4235], ["N", 0.5, 0.3333, 0.4235], ["N", 0.6667, 0.6667, 0.4235], ["N", 0.8333, 1.0, 0.4235], ["N", 0.6667, 0.1667, 0.4235], ["N", 0.8333, 0.5, 0.4235], ["N", 0.0, 0.8333, 0.4235], ["N", 1.0, 0.3333, 0.4235], ["Ga", 0.1667, 0.6667, 0.3862], ["Ga", 0.3333, 1.0, 0.3862], ["Ga", 0.1667, 0.1667, 0.3862], ["Ga", 0.3333, 0.5, 0.3862], ["Ga", 0.5, 0.8333, 0.3862], ["Ga", 0.5, 0.3333, 0.3862], ["Ga", 0.6667, 0.6667, 0.3862], ["Ga", 0.8333, 1.0, 0.3862], ["Ga", 0.6667, 0.1667, 0.3862], ["Ga", 0.8333, 0.5, 0.3862], ["Ga", 0.0, 0.8333, 0.3862], ["Ga", 1.0, 0.3333, 0.3862], ["N", 0.0, 0.5, 0.374], ["N", 0.1667, 0.8333, 0.374], ["N", 0.0, 0.0, 0.374], ["N", 0.1667, 0.3333, 0.374], ["N", 0.3333, 0.6667, 0.374], ["N", 0.3333, 0.1667, 0.374], ["N", 0.5, 0.5, 0.374], ["N", 0.6667, 0.8333, 0.374], ["N", 0.5, 0.0, 0.374], ["N", 0.6667, 0.3333, 0.374], ["N", 0.8333, 0.6667, 0.374], ["N", 0.8333, 0.1667, 0.374], ["Ga", 0.0, 0.5, 0.3367], ["Ga", 0.1667, 0.8333, 0.3367], ["Ga", 0.0, 0.0, 0.3367], ["Ga", 0.1667, 0.3333, 0.3367], ["Ga", 0.3333, 0.6667, 0.3367], ["Ga", 0.3333, 0.1667, 0.3367], ["Ga", 0.5, 0.5, 0.3367], ["Ga", 0.6667, 0.8333, 0.3367], ["Ga", 0.5, 0.0, 0.3367], ["Ga", 0.6667, 0.3333, 0.3367], ["Ga", 0.8333, 0.6667, 0.3367], ["Ga", 0.8333, 0.1667, 0.3367], ["N", 0.1667, 0.6667, 0.3245], ["N", 0.3333, 1.0, 0.3245], ["N", 0.1667, 0.1667, 0.3245], ["N", 0.3333, 0.5, 0.3245], ["N", 0.5, 0.8333, 0.3245], ["N", 0.5, 0.3333, 0.3245], ["N", 0.6667, 0.6667, 0.3245], ["N", 0.8333, 1.0, 0.3245], ["N", 0.6667, 0.1667, 0.3245], ["N", 0.8333, 0.5, 0.3245], ["N", 0.0, 0.8333, 0.3245], ["N", 1.0, 0.3333, 0.3245], ["H", 0.3333, 1.0, 0.3051], ["H", 0.1667, 0.1667, 0.3051], ["H", 0.3333, 0.5, 0.3051], ["H", 0.5, 0.8333, 0.3051], ["H", 0.6667, 0.6667, 0.3051], ["H", 0.6667, 0.1667, 0.3051], ["H", 0.8333, 0.5, 0.3051], ["H", 0.0, 0.8333, 0.3051], ["H", 1.0, 0.3333, 0.3051], ["Ga", 0.988, 0.4896, 0.9985], ["Ga", 0.1741, 0.8541, 0.9977], ["Ga", 0.0012, 0.0187, 0.0058], ["Ga", 0.1491, 0.3155, 0.0026], ["Ga", 0.3185, 0.6591, 0.9984], ["Ga", 0.334, 0.1826, 0.9992], ["Ga", 0.4983, 0.5083, 0.9976], ["Ga", 0.6778, 0.8354, 0.9992], ["Ga", 0.509, 0.0015, 0.9977], ["Ga", 0.6612, 0.3334, 0.9996], ["Ga", 0.8415, 0.6711, 0.9985], ["Ga", 0.8523, 0.1693, 0.002], ["N", 0.1573, 0.6716, 0.0098], ["N", 0.3462, 0.0143, 0.0105], ["N", 0.1726, 0.1692, 0.016], ["N", 0.3225, 0.4933, 0.0105], ["N", 0.4982, 0.8267, 0.0098], ["N", 0.5004, 0.3437, 0.0122], ["N", 0.671, 0.6675, 0.0114], ["N", 0.8274, 0.9977, 0.0153], ["N", 0.6767, 0.1683, 0.0104], ["N", 0.83, 0.5002, 0.0119], ["N", 0.0033, 0.8459, 0.0114], ["N", 0.0012, 0.3402, 0.015], ["Ga", 0.1647, 0.6671, 0.048], ["Ga", 0.3355, 0.0025, 0.0483], ["Ga", 0.1689, 0.1677, 0.0518], ["Ga", 0.3326, 0.4993, 0.0486], ["Ga", 0.4998, 0.8324, 0.0481], ["Ga", 0.4999, 0.3352, 0.049], ["Ga", 0.6673, 0.6662, 0.0486], ["Ga", 0.8311, 0.999, 0.0514], ["Ga", 0.6678, 0.1668, 0.0486], ["Ga", 0.8328, 0.4999, 0.0489], ["Ga", 0.0004, 0.8335, 0.0491], ["Ga", 0.0002, 0.3351, 0.051], ["N", 0.0, 0.5, 0.0617], ["N", 0.1667, 0.8333, 0.0617], ["N", 0.0, 0.0, 0.0617], ["N", 0.1667, 0.3333, 0.0617], ["N", 0.3333, 0.6667, 0.0617], ["N", 0.3333, 0.1667, 0.0617], ["N", 0.5, 0.5, 0.0617], ["N", 0.6667, 0.8333, 0.0617], ["N", 0.5, 0.0, 0.0617], ["N", 0.6667, 0.3333, 0.0617], ["N", 0.8333, 0.6667, 0.0617], ["N", 0.8333, 0.1667, 0.0617], ["Ga", 0.0, 0.5, 0.099], ["Ga", 0.1667, 0.8333, 0.099], ["Ga", 0.0, 0.0, 0.099], ["Ga", 0.1667, 0.3333, 0.099], ["Ga", 0.3333, 0.6667, 0.099], ["Ga", 0.3333, 0.1667, 0.099], ["Ga", 0.5, 0.5, 0.099], ["Ga", 0.6667, 0.8333, 0.099], ["Ga", 0.5, 0.0, 0.099], ["Ga", 0.6667, 0.3333, 0.099], ["Ga", 0.8333, 0.6667, 0.099], ["Ga", 0.8333, 0.1667, 0.099], ["N", 0.1667, 0.6667, 0.1112], ["N", 0.3333, 1.0, 0.1112], ["N", 0.1667, 0.1667, 0.1112], ["N", 0.3333, 0.5, 0.1112], ["N", 0.5, 0.8333, 0.1112], ["N", 0.5, 0.3333, 0.1112], ["N", 0.6667, 0.6667, 0.1112], ["N", 0.8333, 1.0, 0.1112], ["N", 0.6667, 0.1667, 0.1112], ["N", 0.8333, 0.5, 0.1112], ["N", 0.0, 0.8333, 0.1112], ["N", 1.0, 0.3333, 0.1112], ["Ga", 0.1667, 0.6667, 0.1485], ["Ga", 0.3333, 1.0, 0.1485], ["Ga", 0.1667, 0.1667, 0.1485], ["Ga", 0.3333, 0.5, 0.1485], ["Ga", 0.5, 0.8333, 0.1485], ["Ga", 0.5, 0.3333, 0.1485], ["Ga", 0.6667, 0.6667, 0.1485], ["Ga", 0.8333, 1.0, 0.1485], ["Ga", 0.6667, 0.1667, 0.1485], ["Ga", 0.8333, 0.5, 0.1485], ["Ga", 0.0, 0.8333, 0.1485], ["Ga", 1.0, 0.3333, 0.1485], ["N", 0.0, 0.5, 0.1607], ["N", 0.1667, 0.8333, 0.1607], ["N", 0.0, 0.0, 0.1607], ["N", 0.1667, 0.3333, 0.1607], ["N", 0.3333, 0.6667, 0.1607], ["N", 0.3333, 0.1667, 0.1607], ["N", 0.5, 0.5, 0.1607], ["N", 0.6667, 0.8333, 0.1607], ["N", 0.5, 0.0, 0.1607], ["N", 0.6667, 0.3333, 0.1607], ["N", 0.8333, 0.6667, 0.1607], ["N", 0.8333, 0.1667, 0.1607], ["Ga", 0.0, 0.5, 0.198], ["Ga", 0.1667, 0.8333, 0.198], ["Ga", 0.0, 0.0, 0.198], ["Ga", 0.1667, 0.3333, 0.198], ["Ga", 0.3333, 0.6667, 0.198], ["Ga", 0.3333, 0.1667, 0.198], ["Ga", 0.5, 0.5, 0.198], ["Ga", 0.6667, 0.8333, 0.198], ["Ga", 0.5, 0.0, 0.198], ["Ga", 0.6667, 0.3333, 0.198], ["Ga", 0.8333, 0.6667, 0.198], ["Ga", 0.8333, 0.1667, 0.198], ["N", 0.1667, 0.6667, 0.2102], ["N", 0.3333, 1.0, 0.2102], ["N", 0.1667, 0.1667, 0.2102], ["N", 0.3333, 0.5, 0.2102], ["N", 0.5, 0.8333, 0.2102], ["N", 0.5, 0.3333, 0.2102], ["N", 0.6667, 0.6667, 0.2102], ["N", 0.8333, 1.0, 0.2102], ["N", 0.6667, 0.1667, 0.2102], ["N", 0.8333, 0.5, 0.2102], ["N", 0.0, 0.8333, 0.2102], ["N", 1.0, 0.3333, 0.2102], ["H", 0.3333, 1.0, 0.2296], ["H", 0.1667, 0.1667, 0.2296], ["H", 0.3333, 0.5, 0.2296], ["H", 0.5, 0.8333, 0.2296], ["H", 0.6667, 0.6667, 0.2296], ["H", 0.6667, 0.1667, 0.2296], ["H", 0.8333, 0.5, 0.2296], ["H", 0.0, 0.8333, 0.2296], ["H", 1.0, 0.3333, 0.2296], ["O", 0.9579, 0.4298, 0.9649], ["Sr", 0.4325, 0.4851, 0.6516], ["Sr", 0.5814, 0.3317, 0.8095], ["O", 0.8016, 0.1078, 0.8755], ["Sr", 0.1515, 0.2394, 0.7043], ["O", 0.628, 0.2208, 0.6239], ["Sr", 0.7562, 0.2351, 0.9445], ["O", 0.01, 0.534, 0.6288], ["O", 0.742, 0.1266, 0.5678], ["O", 0.5711, 0.306, 0.7593], ["O", 0.7105, 0.6292, 0.8976], ["O", 0.4805, 0.8547, 0.7925], ["O", 0.6203, 0.3073, 0.9658], ["Sr", 0.503, 0.0102, 0.5937], ["Sr", 0.6133, 0.1646, 0.871], ["O", 0.2112, 0.8482, 0.8066], ["O", 0.7154, 0.426, 0.5689], ["O", 0.681, 0.7124, 0.7578], ["Sr", 0.2671, 0.4016, 0.9452], ["O", 0.7796, 0.4227, 0.7099], ["O", 0.7008, 0.0628, 0.7351], ["Sr", 0.52, 0.3509, 0.5984], ["O", 0.6323, 0.1604, 0.6817], ["Sr", 0.095, 0.6649, 0.9474], ["O", 0.2794, 0.5702, 0.7654], ["O", 0.8402, 0.9701, 0.7956], ["O", 0.267, 0.7756, 0.6953], ["O", 0.2801, 0.3739, 0.8988], ["Y", 0.5147, 0.6897, 0.5967], ["Sr", 0.3071, 0.149, 0.7533], ["O", 0.0734, 0.0335, 0.7342], ["O", 0.322, 0.6891, 0.8462], ["Sr", 0.4545, 0.4891, 0.7636], ["O", 0.1199, 0.6886, 0.9022], ["O", 0.0478, 0.3737, 0.8183], ["O", 0.2468, 0.4839, 0.6781], ["O", 0.6361, 0.9112, 0.613], ["Sr", 0.053, 0.1844, 0.8853], ["O", 0.3765, 0.3597, 0.7262], ["Sr", 0.6749, 0.5221, 0.9429], ["O", 0.5843, 0.1153, 0.8222], ["O", 0.4428, 0.486, 0.5712], ["Sr", 0.076, 0.3584, 0.6467], ["O", 0.3579, 0.107, 0.7025], ["Y", 0.3203, 0.7474, 0.8856], ["O", 0.2992, 0.2198, 0.9664], ["Y", 0.8335, 0.0218, 0.588], ["O", 0.7231, 0.8663, 0.9647], ["O", 0.6864, 0.8004, 0.5686], ["Sr", 0.8444, 0.96, 0.7462], ["Y", 0.1778, 0.6685, 0.5957], ["Sr", 0.0308, 0.5915, 0.8206], ["Sr", 0.5094, 0.4107, 0.8883], ["Sr", 0.4012, 0.1048, 0.9452], ["O", 0.3059, 0.5742, 0.6182], ["Sr", 0.1901, 0.5584, 0.7195], ["O", 0.4986, 0.5532, 0.9632], ["Y", 0.5361, 0.3167, 0.7106], ["O", 0.8795, 0.6815, 0.9641], ["Y", 0.63, 0.7829, 0.7918], ["O", 0.5287, 0.995, 0.9622], ["O", 0.9644, 0.6909, 0.8536], ["O", 0.288, 0.8778, 0.6206], ["Sr", 0.979, 0.9324, 0.9512], ["Y", 0.3981, 0.9007, 0.8282], ["O", 0.538, 0.5877, 0.8124], ["O", 0.0524, 0.0611, 0.8482], ["Sr", 0.1061, 0.8979, 0.8758], ["Sr", 0.8184, 0.6824, 0.5849], ["O", 0.6463, 0.309, 0.9109], ["Sr", 0.1827, 0.0053, 0.5985], ["Sr", 0.8473, 0.3428, 0.5955], ["Sr", 0.7464, 0.6272, 0.8365], ["O", 0.5449, 0.3796, 0.6714], ["O", 0.361, 0.9549, 0.7502], ["Sr", 0.2958, 0.4711, 0.8285], ["O", 0.3676, 0.9491, 0.8698], ["O", 0.2623, 0.2593, 0.7909], ["Sr", 0.7631, 0.4137, 0.6605], ["O", 0.1866, 0.8983, 0.9635], ["O", 0.0206, 0.3155, 0.7314], ["Sr", 0.0932, 0.0129, 0.8077], ["O", 0.5034, 0.7989, 0.9099], ["O", 0.0016, 0.1664, 0.9783], ["O", 0.9244, 0.2094, 0.6782], ["O", 0.2999, 0.2544, 0.6257], ["Sr", 0.8174, 0.5509, 0.7553], ["O", 0.0514, 0.4915, 0.5696], ["O", 0.1196, 0.7939, 0.5713], ["Sr", 0.8618, 0.5352, 0.8876], ["Sr", 0.4199, 0.1394, 0.6556], ["Sr", 0.2449, 0.6955, 0.6542], ["Sr", 0.1468, 0.8709, 0.7182], ["Sr", 0.2057, 0.3511, 0.5929], ["O", 0.0457, 0.2024, 0.5616], ["Sr", 0.8683, 0.1382, 0.8305], ["O", 0.9716, 0.9405, 0.5742], ["O", 0.3712, 0.1432, 0.5708], ["Y", 0.5121, 0.7891, 0.9502], ["Sr", 0.0976, 0.3342, 0.7745], ["Y", 0.2643, 0.7648, 0.7716], ["Y", 0.8239, 0.2453, 0.7105], ["Sr", 0.5888, 0.0894, 0.7719], ["O", 0.0741, 0.679, 0.7485], ["O", 0.3683, 0.7353, 0.5706], ["O", 0.9868, 0.973, 0.9077], ["O", 0.2982, 0.6463, 0.963], ["Sr", 0.7424, 0.8652, 0.8944], ["O", 0.929, 0.1885, 0.6159], ["O", 0.8099, 0.5303, 0.8013], ["Sr", 0.7313, 0.083, 0.6477], ["O", 0.6287, 0.5971, 0.616], ["O", 0.6398, 0.3958, 0.8541], ["Sr", 0.4788, 0.9705, 0.7098]]}, "definitions": "The barrier for holes is the channel's valence edge less the insulator's, and that for electrons is the insulator's conduction edge less the channel's. By our own rule, the glass's valence edge passes over one filled level for every 20 anions, which in oxides usually puts it 0.2 to 0.7 eV under the highest, and with nitrogen can put it further. Its conduction edge passes over up to as many empty levels that are spread over fewer than ten atoms.", "run_times": ["r²SCAN and HSE06 on the channel's crystal (4 atoms): 11 s on 16 vCPUs (Intel Xeon).", "melt, quench and vibrations of the glass with PET-MAD, 6 runs (105 atoms): 1,446 to 1,739 s each on 4 vCPUs (AMD EPYC).", "r²SCAN relaxation of the glass in the DFT code, 6 runs (105 atoms): 186 to 586 s each on 16 vCPUs (Intel Xeon).", "levels of the glass in the DFT code, once with HSE06 and twice with dielectric-dependent PBE0, 6 runs (105 atoms): 464 to 1,148 s each on 16 vCPUs (Intel Xeon).", "melt and quench of the insulator on the channel with PET-MAD, 10 runs (282 atoms): 878 to 1,743 s each on 16 vCPUs (AMD EPYC, Intel Xeon).", "r²SCAN relaxation of the stack in the DFT code, 10 runs (372 atoms): 611 to 2,356 s each on 16 vCPUs (Intel Xeon)."]}